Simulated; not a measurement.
{"series": "F on As's site in InAs, at each charge, as a scatterer of heat", "what_changes": "the charge", "about": "These values are gathered from the members' own records, and the series may have further members that aren't given here. A pair of members is compared in the methods that have both. The methods disagree on it if two put it in opposite orders, each by more than any stated margin, and it's otherwise too close to tell if one is within that margin. Signs are counted likewise. A percentage is null where the mean size is within the margin. Agreement between methods doesn't show that they're right.", "quantities": [{"quantity": "the thermal resistivity that 1e20 defects per cm³ add at 300 K, in m K/kW", "methods_and_checks": ["Each value is from VASP's force constants in that method, our T-matrix for one defect, and phono3py's Boltzmann equation, with our own sum over the three lowest branches. HSE06 and PBEsol take part of their force constants from r²SCAN, so the three aren't independent. Scattering by free carriers is left out, and for dopants that give them the measured added resistivity is typically four times r²SCAN's. For other impurities r²SCAN's is typically off by a factor of 1.6, either way. Both missed our pass mark of 1.5. Defects nearly always lower the conductivity, so the tally of signs says little here."], "members": [{"member": "a charge of +2", "note": "It's rough in r²SCAN and PBEsol, for a reason that its own record gives. In r²SCAN the guest has moved 0.8 Å off the site of the As that it replaces, so it isn't a plain substitution.", "r²SCAN": 73.8, "HSE06": 62.3, "PBEsol": 79.8}, {"member": "a charge of 0", "note": "It's rough in every method, for a reason that its own record gives. In r²SCAN the guest has moved 1.2 Å off the site of the As that it replaces, so it isn't a plain substitution, and is more like an interstitial beside a vacancy.", "r²SCAN": 61.2, "HSE06": 53.1, "PBEsol": 72.9}], "agreement": {"all methods": {"on_each_member's_sign": {"agree": 2, "disagree": 0}, "on_each_pair's_order": {"agree": 1, "disagree": 0}}, "HSE06 against r²SCAN": {"on_each_member's_sign": {"agree": 2, "disagree": 0}, "on_each_pair's_order": {"agree": 1, "disagree": 0}, "mean_difference": -9.8, "mean_absolute_difference_as_percent_of_the_mean_size": 14.5, "mean_absolute_difference_in_changes_between_members_as_percent_of_their_mean_size": 27.0}, "PBEsol against r²SCAN": {"on_each_member's_sign": {"agree": 2, "disagree": 0}, "on_each_pair's_order": {"agree": 1, "disagree": 0}, "mean_difference": 8.85, "mean_absolute_difference_as_percent_of_the_mean_size": 13.1, "mean_absolute_difference_in_changes_between_members_as_percent_of_their_mean_size": 45.2}}}, {"quantity": "the fall in the conductivity, as a mean over directions, at 300 K with 1e20 defects per cm³, in per cent", "methods_and_checks": ["Each value is from VASP's force constants in that method, our T-matrix for one defect, and phono3py's Boltzmann equation, with our own sum over the three lowest branches. HSE06 and PBEsol take part of their force constants from r²SCAN, so the three aren't independent. Scattering by free carriers is left out, and for dopants that give them the measured added resistivity is typically four times r²SCAN's. For other impurities r²SCAN's is typically off by a factor of 1.6, either way. Both missed our pass mark of 1.5. Defects nearly always lower the conductivity, so the tally of signs says little here."], "members": [{"member": "a charge of +2", "note": "It's rough in r²SCAN and PBEsol, for a reason that its own record gives. In r²SCAN the guest has moved 0.8 Å off the site of the As that it replaces, so it isn't a plain substitution.", "r²SCAN": 65.1, "HSE06": 63.9, "PBEsol": 63.2}, {"member": "a charge of 0", "note": "It's rough in every method, for a reason that its own record gives. In r²SCAN the guest has moved 1.2 Å off the site of the As that it replaces, so it isn't a plain substitution, and is more like an interstitial beside a vacancy.", "r²SCAN": 60.8, "HSE06": 60.2, "PBEsol": 61.1}], "agreement": {"margin": 1.0, "all methods": {"on_each_member's_sign": {"agree": 2, "disagree": 0}, "on_each_pair's_order": {"agree": 1, "disagree": 0}}, "HSE06 against r²SCAN": {"on_each_member's_sign": {"agree": 2, "disagree": 0}, "on_each_pair's_order": {"agree": 1, "disagree": 0}, "mean_difference": -0.9, "mean_absolute_difference_as_percent_of_the_mean_size": 1.4, "mean_absolute_difference_in_changes_between_members_as_percent_of_their_mean_size": 14.0}, "PBEsol against r²SCAN": {"on_each_member's_sign": {"agree": 2, "disagree": 0}, "on_each_pair's_order": {"agree": 1, "disagree": 0}, "mean_difference": -0.8, "mean_absolute_difference_as_percent_of_the_mean_size": 1.7, "mean_absolute_difference_in_changes_between_members_as_percent_of_their_mean_size": 51.2}}}, {"quantity": "the guest's mean stiffness against being moved alone, as a change in per cent from that of the atom that it replaces", "methods_and_checks": ["Each value is from VASP's force constants in that method, our T-matrix for one defect, and phono3py's Boltzmann equation, with our own sum over the three lowest branches. HSE06 and PBEsol take part of their force constants from r²SCAN, so the three aren't independent. Scattering by free carriers is left out, and for dopants that give them the measured added resistivity is typically four times r²SCAN's. For other impurities r²SCAN's is typically off by a factor of 1.6, either way. Both missed our pass mark of 1.5."], "members": [{"member": "a charge of +2", "note": "It's rough in r²SCAN and PBEsol, for a reason that its own record gives. In r²SCAN the guest has moved 0.8 Å off the site of the As that it replaces, so it isn't a plain substitution.", "r²SCAN": -66.0, "HSE06": -68.0, "PBEsol": -65.0}, {"member": "a charge of 0", "note": "It's rough in every method, for a reason that its own record gives. In r²SCAN the guest has moved 1.2 Å off the site of the As that it replaces, so it isn't a plain substitution, and is more like an interstitial beside a vacancy.", "r²SCAN": -63.0, "HSE06": -66.0, "PBEsol": -66.0}], "agreement": {"margin": 2.0, "all methods": {"on_each_member's_sign": {"agree": 2, "disagree": 0}, "on_each_pair's_order": {"agree": 0, "disagree": 0, "too_close_to_tell": 1}}, "HSE06 against r²SCAN": {"on_each_member's_sign": {"agree": 2, "disagree": 0}, "on_each_pair's_order": {"agree": 0, "disagree": 0, "too_close_to_tell": 1}, "mean_difference": -2.5, "mean_absolute_difference_as_percent_of_the_mean_size": 3.9, "mean_absolute_difference_in_changes_between_members_as_percent_of_their_mean_size": 33.3}, "PBEsol against r²SCAN": {"on_each_member's_sign": {"agree": 2, "disagree": 0}, "on_each_pair's_order": {"agree": 0, "disagree": 0, "too_close_to_tell": 1}, "mean_difference": -1.0, "mean_absolute_difference_as_percent_of_the_mean_size": 3.1, "mean_absolute_difference_in_changes_between_members_as_percent_of_their_mean_size": 133.3}}}]}